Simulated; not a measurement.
{"formula": "NaLiCu2I4", "space_group": "I-42m", "property": "band gap", "method": {"name": "HSE06, without phonons or spin–orbit coupling, but for the values that name the coupling", "program": "dft", "known_error": "In our tests on 80 compounds of Cu or Ag, HSE06 missed the measured gap by 0.35 eV on average, and was usually too narrow."}, "notes": ["The change that spin–orbit coupling makes to the gap is from HSE06 made self-consistent with it.", "The remaining notes are on the crystal's structure and ground state.", "r²SCAN binds monovalent Cu in halides too weakly against divalent Cu and the metal, by 0.3 to 0.5 eV for each Cu atom in our tests against measurement. So it makes the real CuCl, CuBr and CuI unstable, and halides with less Cu too stable."], "values": {"band_gap_eV": 3.43, "gap_type": "direct", "valence_top_at": "Γ", "conduction_bottom_at": "Γ", "least_direct_gap_eV": 3.43, "band_gap_with_spin_orbit_eV": 3.21, "least_direct_gap_with_spin_orbit_eV": 3.21}, "structure": {"cell": {"a": 6.23, "c": 12.933}, "sites": [["Na", "2a", 0, 0, 0], ["Li", "2b", 0, 0, 0.5], ["Cu", "4d", 0, 0.5, 0.25], ["I", "8i", 0.2334, 0.2334, 0.3598]], "relaxed_in": "r²SCAN+rVV10", "starting_structure": "a calculated one from the Alexandria database"}, "ground_state": {"method": "r²SCAN+rVV10", "program": "dft", "energy_above_hull_meV_per_atom": 78, "band_gap_eV": 2.33, "band_gap_with_spin_orbit_eV": 2.22, "magnetic_order": "none"}, "run_times": {"this_property": ["HSE06 single point with band energies (8 atoms, 75 k-points, bands at 4 k-points): 37 s on 16 vCPUs (Intel Xeon).", "HSE06 single point (8 atoms, 16 k-points): 11 s on 16 vCPUs (Intel Xeon).", "HSE06+SOC single point (8 atoms, 16 k-points): 50 s on 16 vCPUs (Intel Xeon).", "Together these used 26 vCPU-minutes."]}}